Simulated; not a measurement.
{"formula": "LaAlO3", "space_group": "Pm-3m", "property": "surface energy and band edges", "of": {"face": "(2 1 0)", "termination": "half a plane of LaO, with AlO2 at 0.85 Å beneath it as cut"}, "method": {"name": "r²SCAN on a slab, with HSE06 for the band edges that are marked so", "program": "dft", "known_error": "In our tests on ten faces, ionisation energies were on average 0.4 eV off in HSE06 and 0.8 in r²SCAN, and up to 1.1 and 1.7 too low (MgO), and seven faces' affinities 0.3 and 0.4 eV off on average, and up to 0.9 and 1.2; the surface energy is untested."}, "notes": ["The cut leaves half of one plane on each side, and a face that ends in a whole plane can have very different values.", "The cut breaks 31.2 La–O (2.68 Å) and 9.4 Al–O (1.89 Å) bonds per nm², for the two new faces together.", "The slab is bare and stoichiometric. A learned potential (PET-OMat) chose its cut and starting positions, from which r²SCAN relaxed it, with its middle held. A reconstruction may have been missed.", "The remaining notes are on the crystal's structure and ground state.", "A measured crystal that otherwise matches it is reported with a distortion to a lower symmetry, which the calculated one lacks.", "The gap in r²SCAN is typically 20 to 30% too narrow, by our tests."], "caution": "Some of these results are doubtful; see the notes after them.", "structure": {"cell": {"a": 3.787}, "sites": [["La", "1a", 0, 0, 0], ["Al", "1b", 0.5, 0.5, 0.5], ["O", "3c", 0, 0.5, 0.5]], "relaxed_in": "r²SCAN", "starting_structure": "a calculated one from the Materials Project", "slab": {"atoms": 100, "thickness_A": 16.9, "surface_cell": {"a": 7.57, "b": 8.47, "gamma": 90.0}}}, "values": {"surface_energy_J_per_m2": 1.71, "ionisation_energy_eV": 5.54, "electron_affinity_eV": 1.52, "ionisation_energy_hse06_eV": 6.18, "electron_affinity_hse06_eV": 1.32, "gap_at_face_eV": 4.02, "tensile_surface_stress_averaged_over_directions_N_per_m": 0.5, "outer_atoms_move_out_from_slab_middle_A": {"La": -0.14, "O": -0.26}}, "ground_state": {"method": "r²SCAN", "program": "dft", "energy_above_hull_meV_per_atom": 0, "magnetic_order": "none"}, "notes_on_the_results": {"notes": ["Relaxing moves O atoms by up to 1.5 Å, so the values are of a face that has rearranged, and may no longer end as it was cut."]}, "run_times": {"this_property": ["The learned potential PET-OMat, first guess at the structure, which DFT may not use (5 atoms): 14 s on 4 vCPUs (AMD EPYC).", "The learned potential PET-OMat, screening and relaxations of candidate slabs, 3 runs (at most 128 atoms): from 45 s (1 face) to 2.2 min (7 faces) on 16 vCPUs, summing to 3.9 min.", "r²SCAN relaxation in a fixed cell, 6 runs (cell with vacuum): from 56 s (60 atoms, 9 k-points, 7 steps) to 12 min (100 atoms, 6 k-points, 9 steps) on 16 vCPUs, summing to 25 min.", "r²SCAN single point, 6 runs (cell with vacuum): from 14 s (60 atoms, 12 k-points) to 88 s (100 atoms, 9 k-points) on 16 vCPUs, summing to 4.0 min.", "r²SCAN single point, 6 runs: from 3 s (10 atoms, 108 k-points) to 41 s (40 atoms, 18 k-points, cell with vacuum) on 4 vCPUs (AMD EPYC), summing to 2.1 min.", "r²SCAN single point with band energies, 3 runs (cell with vacuum): from 76 s (80 atoms, 12 k-points, bands at 22 k-points) to 3.7 min (100 atoms, 9 k-points, bands at 16 k-points) on 16 vCPUs, summing to 7.8 min.", "r²SCAN single point with band energies, 2 runs (5 atoms, bands at 1 k-point): 2 s (5×5×5 k-mesh) and 2 s (128 k-points) on 4 vCPUs (AMD EPYC).", "HSE06 single point with band energies (5 atoms, 5×5×5 k-mesh, bands at 1 k-point): 4 s on 16 vCPUs (AMD EPYC).", "HSE06 single point, 3 runs (cell with vacuum): from 11 min (40 atoms, 8 k-points) to 50 min (70 atoms, 4 k-points) on 16 vCPUs, summing to 74 min.", "Together these used 31 vCPU-hours.", "These runs were for 3 cuts of its faces together."]}}